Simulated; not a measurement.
{"formula": "ZnSnAs2", "space_group": "I-42d", "property": "the electronic and static permittivities, Born charges and optical vibrations at Γ", "method": {"name": "a repeat of the dielectric response, starting from the crystal as relaxed in r²SCAN+rVV10", "program": "VASP 6.6.1", "as_run": ["The electronic permittivity wasn't repeated. In r²SCAN+rVV10 the least direct gap is only 0.37 eV, and under 1 eV VASP's response needs more k-points than we give it time for. The ions' part of the permittivity wasn't repeated. The response to a field didn't converge with the k-points."], "the_first_calculation_in_general": "Perturbation theory gives the electronic permittivity and, except in most magnets, the Born charges. Where it can't take the ground state's functional, another stands in. Harmonic vibrations give the ions' part. Against measurements, r²SCAN's electronic permittivity was typically 5% off (HSE06's 2%), at worst 31% high or 66% low, and the top frequency 3%. Across 120 crystals, r²SCAN's static permittivity was typically 4% off below 20, and 21% above. Our DFT code gives the electrons' response and force constants. A repeat uses VASP. Our own scripts take slopes where runs give only forces or Berry phases, impose symmetry and sum rules, find the modes, and apply Gonze and Lee's formulas."}, "notes": ["VASP calculated the vibrations at Γ from displacements in r²SCAN+rVV10, for the crystal as our DFT code relaxed it."], "caution": "Some of these results are doubtful; see the notes after them.", "values": {"lowest_optical_vibration_at_Γ_in_cm⁻¹": 63, "highest_vibration_at_Γ_without_the_longitudinal_shift_in_cm⁻¹": 241}, "structure": {"cell": {"a": 5.84, "c": 11.715}, "sites": [["Zn", "4a", 0, 0, 0], ["Sn", "4b", 0, 0, 0.5], ["As", "8d", 0.2262, 0.25, 0.125]], "relaxed_in": "r²SCAN+rVV10", "starting_structure": "a measured one from the Crystallography Open Database"}, "notes_on_the_results": {"notes": ["The electronic permittivity wasn't repeated. In r²SCAN+rVV10 the least direct gap is only 0.37 eV, and under 1 eV VASP's response needs more k-points than we give it time for. The ions' part of the permittivity wasn't repeated. The response to a field didn't converge with the k-points.", "The Born charges weren't repeated either, so only the lowest and highest transverse frequencies count as repeated.", "Optical vibrations at Γ in cm⁻¹, each with the element that has the largest share of its kinetic energy: 63 (×2, 37% As), 80 (38% Zn), 85 (38% Sn), 91 (×2, 37% As), 167 (×2, 68% Zn), 186 (100% As), 187 (100% As), 193 (50% Zn), 205 (100% As), 226 (×2, 60% As), 227 (×2, 64% As), 231 (62% As), 232 (×2, 56% As), 238 (70% As), 241 (63% As). In a polar crystal these are the transverse frequencies."]}, "run_times": {"this_calculation": ["VASP, r²SCAN+rVV10 forces in one displaced cell for Γ phonons, 12 runs (8 atoms, 200 k-points): 4.3 to 7.1 min each on 16 vCPUs, summing to 66 min."]}}